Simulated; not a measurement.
{"formula": "NaTl3Mn2Cl8", "space_group": "P-3m1", "property": "refractive index and optical absorption", "method": {"name": "r²SCAN+U+rVV10 by independent particles, moved to HSE06's gap, without excitons, local fields, phonons or spin–orbit coupling", "program": "dft", "known_error": "We have no test on magnets, and in our tests on 54 other crystals with direct gaps over 1.2 eV, it missed the refractive index measured below the gap by 3% on average."}, "notes": ["In a magnet one shift for all transitions is crude, and those within an ion's own shell, which colour many such crystals, are missing. If p, d or f levels of Tl form a band edge, spin–orbit coupling mixes them, which can brighten a weak or forbidden transition, though not one that parity forbids.", "Spin–orbit coupling, which is left out, narrows the band gap by an estimated 0.44 eV, and may move the onsets by as much.", "The onsets share the error of HSE06's gap. In our tests on 44 magnetic insulators of 3d metals, HSE06 missed the measured gap, mostly an edge of absorption, by 0.7 eV on average, and was usually too wide.", "The remaining notes are on the crystal's structure and ground state.", "In our tests on five chlorides and bromides, the gap in r²SCAN with a U was up to 1.5 eV too narrow.", "With spin–orbit coupling a gap in r²SCAN+U+rVV10 is usually too narrow, so it needn't be nearer the real one than the gap without.", "r²SCAN+U+rVV10 can choose the wrong magnetic order, or give one to a crystal that really has none."], "caution": "Some of these results are doubtful; see the notes after them.", "structure": {"cell": {"a": 7.134, "c": 9.014}, "sites": [["Na", "1a", 0, 0, 0], ["Tl", "1b", 0, 0, 0.5], ["Tl", "2d", "1/3", "2/3", 0.1059], ["Mn", "2d", "1/3", "2/3", 0.6878], ["Cl", "2d", "1/3", "2/3", 0.432], ["Cl", "6i", 0.1628, 0.8372, 0.8048]], "relaxed_in": "r²SCAN+U+rVV10 (U = 1.7 eV on Mn)", "starting_structure": "a calculated one from the Alexandria database"}, "values": {"refractive_index_at_long_wavelengths": 1.85, "electronic_permittivity": 3.41, "refractive_index_at_589_nm": 1.89, "refractive_index_at_589_nm_by_polarisation": {"across c": 1.85, "along c": 1.96}, "birefringence_at_long_wavelengths": 0.095, "birefringence_at_589_nm": 0.105, "abbe_number": 27, "onset_of_direct_absorption_at_1_per_μm_eV": 4.8, "onset_above_band_gap_eV": 0.03, "onset_of_direct_absorption_at_10_per_μm_eV": 5.42, "direct_absorption_at_589_nm_per_μm": 0, "efficiency_of_an_ideal_solar_cell_0.5_μm_thick_by_direct_absorption_percent": 0.0}, "ground_state": {"method": "r²SCAN+U+rVV10", "program": "dft", "energy_above_hull_meV_per_atom": 84, "magnetic_order": "antiferromagnetic"}, "notes_on_the_results": {"notes": ["Every transition is moved up by 0.69 eV, which makes the least direct gap 4.78 eV, as in HSE06. That is also its band gap.", "The transition across r²SCAN+U+rVV10's least direct gap is weak: its Kane energy 2|p|²/m is 0.06 eV, as a mean over polarisations (0.09 across c and 0.00 along c). The first transition at that point whose mean Kane energy is 1 eV or more lies 0.84 eV higher.", "The polarisations' onsets lie close together: their spread, from where one reaches 1 per μm to where all do, is 0.07 eV.", "Up to 12 eV, the mean ε₂, smoothed by 0.1 eV, has peaks of 5.6 at 6.7 eV and 3.0 at 9.7 eV.", "The order of its spins splits polarisations that the given structure makes alike, so the spread of the onsets is unsure, and the birefringence may owe something to that order.", "The remaining notes are on the crystal's structure and ground state.", "The ground state's band edges weren't searched for again with spin–orbit coupling, so its gap with that may be too wide."]}, "run_times": {"this_property": ["HSE06 single point with band energies (28 atoms, 8 k-points, bands at 9 k-points, spin-polarised): 2.3 min on 32 vCPUs (Intel Xeon).", "r²SCAN+U+rVV10 single point with independent-particle optics (28 atoms, 72 k-points, 294 bands, k·p interpolation between the k-points, spin-polarised): 4.3 min on 16 vCPUs (Intel Xeon).", "r²SCAN+U+rVV10 single point with independent-particle optics (28 atoms, 72 k-points, 1 k-point for the optics, 88 empty bands, spin-polarised): 2.8 min on 16 vCPUs (Intel Xeon).", "Together these used 3.1 vCPU-hours."]}}